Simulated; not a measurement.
{"material": "amorphous SiO₂/largely crystalline HfO₂ with an oxide layer of 50% Li and 50% Sc", "family": "dipole layers between amorphous silica and largely crystalline hafnia", "design": {"dopant": "Sc", "codopant": "Li", "share": 50}, "added_cations_1e14_per_cm2": {"Li": 3.63, "Sc": 3.63}, "method": "Learned potentials made this structure. NEP89 quenched the two films, and PET-MAD relaxed them, and then, with every mass set to 25 u, melted the middle of the stack at 5000 K, held it at 3200 K for 4.5 ps, cooled it to 1400 K in 9 ps and then to 100 K, and relaxed it. r²SCAN at 500 eV (PAW, Γ point, dipole correction) then relaxed it for up to 12 steps, towards 0.12 eV/Å. Atoms tagged 0 stayed where the potentials put them, and those tagged 2 moved as one body. The undoped stacks' and crystalline oxides' values were calculated beforehand in the DFT code, with the same PAW files. A threshold shift is the vacuum step of a blank, which is the same stack with a layer of HfO₂, less this stack's.", "check_against_measurements": "This method missed its check: for six elements, differences between mean shifts were 0.32 V off, where 0.25 was allowed and predicting no change gives 0.44. That supports a large change's direction, and not its size. The other quantities are unchecked. No measured shift was compared for Li. Measured with Sc alone, in other stacks: −0.05 V for a whole film of its oxide, with fixed charge taken out (Adachi et al., ECS Transactions 11(4), 157, 2007).", "limits": "There is no silicon channel, gate metal or fixed charge, and the layer was put at the interface by hand. The potentials have no explicit long-range electrostatics. PET-MAD's energies favour large dipoles more than r²SCAN's do, so it probably exaggerates differences between layers. The slab's free faces can set its gap. The melt's height is fixed by an assumed volume for each oxide, which the added thickness mostly repeats.", "note": "This is one small glass. Its step scatters from glass to glass by 0.6 to 1.2 V, depending on the layer, so only the mean of many is a prediction. A state's shares are as the DFT code divides it among the atoms, and another division would give other shares.", "zero_of_the_shifts": "The blank only adds HfO₂ to HfO₂, which should shift nothing, yet its vacuum step lies 0.26 ± 0.05 V from that of the stack with no layer, for an unknown cause. So the zero of these shifts is unsure by about that much, and those from the blank were mostly more negative than the measured ones.", "threshold_shift_of_all_cells_V": {"mean": -0.654, "standard_error": 0.082, "cells": 128, "mean_from_the_stack_with_no_layer": -0.389}, "r2SCAN": {"vacuum_step_hafnia_less_silica_eV": -1.365, "slab_gap_eV": 4.024, "highest_filled_state_shares": {"O": 0.93, "Si": 0.02, "Hf": 0.0, "Li": 0.02, "Sc": 0.03}, "lowest_empty_state_shares": {"O": 0.42, "Si": 0.0, "Hf": 0.54, "Li": 0.0, "Sc": 0.04}, "threshold_shift_V": 0.088, "largest_force_left_eV_per_angstrom": 0.113, "dopants": {"Li": {"effective_coordination_number": 2.79, "oxygen_bond_angstrom": 1.929, "share_of_its_oxygens_on_Si": 0.91, "share_of_its_oxygens_on_Hf": 0.55}, "Sc": {"effective_coordination_number": 5.06, "oxygen_bond_angstrom": 2.088, "share_of_its_oxygens_on_Si": 0.41, "share_of_its_oxygens_on_Hf": 0.68}}, "Si_O_Si_bridges": 36, "oxygens_on_one_Si": 24, "O_O_bonds": 0}, "structure_from_the_learned_potentials": {"cell_angstrom": [10.5, 10.5, 28.0], "elements": "O O O O O O Si O Si Si Si O O O O O Si Si Si O O O O O O Si Si Si O O O Si O O O O Si O O O O Si O O O O Si Si O O Si Si O O Si O O O O O Si Si Si Si O O O Si O O O Si O O Hf O O Hf Hf Hf O O O Hf O O O O Hf O O O Hf O O Hf O O O O Hf O Hf O O Hf O O O O O O Hf Hf Hf O Hf Hf O O O Hf Hf O Hf O O O Hf O Hf O O O O O O O O Hf Hf O O Hf O O O Li Li Sc O Li O Sc Li O Sc O O Sc", "tags": "0100011001001011101011011001110111101000011011110111000011000001101010102222111211211221221221212221112212222111221111111222111212112121212222111111111111111111", "positions_angstrom": [[2.609, 7.785, 8.213], [6.734, 5.277, 13.11], [5.663, 5.964, 8.43], [4.306, 8.141, 6.265], [8.296, 1.01, 6.101], [8.523, 8.455, 11.82], [9.73, 7.871, 12.792], [8.242, 5.737, 7.425], [5.286, 4.387, 8.364], [2.376, 2.139, 12.844], [10.488, 8.053, 6.379], [6.395, 3.799, 7.354], [4.564, 6.49, 13.744], [2.153, 3.563, 5.645], [5.184, 3.728, 9.834], [1.272, 9.855, 9.402], [3.033, 6.878, 13.373], [8.825, 5.439, 5.938], [1.23, 8.261, 9.009], [3.838, 4.085, 7.702], [2.216, 4.719, 9.811], [9.449, 7.97, 14.397], [0.274, 1.742, 5.935], [7.904, 2.855, 13.843], [9.249, 5.313, 17.532], [6.728, 1.001, 6.432], [0.624, 3.317, 6.179], [5.394, 0.361, 16.073], [7.671, 7.089, 9.697], [1.262, 2.048, 9.492], [6.477, 1.127, 8.06], [5.864, 0.118, 9.228], [1.896, 5.712, 13.633], [5.107, 1.092, 10.278], [6.125, 2.814, 12.016], [6.797, 8.0, 7.449], [1.046, 3.704, 9.318], [1.538, 8.068, 5.861], [9.853, 0.628, 8.129], [2.889, 5.972, 6.19], [6.051, 10.086, 6.008], [6.073, 6.797, 13.275], [10.376, 4.207, 10.332], [4.785, 4.361, 5.285], [3.484, 2.583, 11.709], [2.933, 7.033, 11.78], [4.915, 2.567, 10.942], [0.315, 0.714, 9.474], [9.567, 6.902, 5.641], [1.04, 7.415, 10.311], [0.176, 5.962, 18.014], [7.277, 8.18, 10.848], [9.976, 4.324, 5.609], [4.895, 9.647, 8.329], [7.15, 6.618, 8.242], [6.222, 2.207, 5.448], [3.093, 7.656, 18.048], [6.798, 9.604, 10.132], [7.487, 4.775, 5.176], [0.604, 3.731, 7.733], [3.409, 4.463, 6.168], [5.507, 8.925, 7.011], [6.265, 3.812, 5.734], [6.58, 3.684, 13.338], [3.477, 5.014, 15.68], [0.049, 7.833, 8.03], [2.708, 2.959, 14.214], [2.859, 7.511, 6.629], [9.981, 0.765, 10.876], [9.984, 9.557, 6.03], [0.601, 0.542, 14.918], [9.77, 0.587, 6.522], [8.879, 3.549, 20.81], [1.886, 8.8, 20.817], [7.13, 10.213, 21.296], [3.63, 1.154, 22.824], [7.503, 2.289, 18.309], [2.356, 10.059, 14.932], [1.885, 9.043, 18.672], [5.381, 2.301, 22.398], [0.43, 9.004, 12.587], [5.068, 4.194, 17.369], [3.635, 8.845, 22.776], [8.077, 9.073, 15.202], [7.097, 9.682, 19.15], [1.883, 6.078, 21.008], [7.132, 6.404, 22.82], [2.182, 3.006, 16.774], [7.131, 4.963, 21.294], [1.882, 3.55, 20.813], [0.361, 4.79, 19.184], [5.384, 3.547, 20.811], [3.631, 10.213, 21.299], [1.359, 5.717, 16.939], [8.881, 8.798, 20.814], [7.186, 5.859, 17.401], [0.133, 6.404, 22.822], [5.38, 0.826, 21.01], [7.132, 1.155, 22.82], [5.542, 3.239, 14.508], [2.125, 3.084, 18.797], [5.565, 1.822, 16.845], [8.88, 2.301, 22.395], [3.633, 3.596, 22.77], [5.469, 6.806, 17.878], [1.884, 7.549, 22.4], [1.882, 0.828, 21.009], [0.131, 1.156, 22.822], [3.633, 6.402, 22.82], [3.816, 2.144, 18.95], [6.741, 0.444, 15.158], [3.27, 4.831, 19.141], [0.132, 10.214, 21.298], [3.632, 4.963, 21.294], [7.525, 2.545, 15.86], [7.994, 7.729, 17.118], [5.639, 2.958, 18.79], [3.685, 5.861, 17.504], [7.321, 4.458, 16.055], [7.164, 4.737, 19.115], [6.74, 7.794, 14.361], [5.382, 7.55, 22.396], [1.882, 2.3, 22.398], [0.131, 8.846, 22.773], [8.851, 8.966, 18.545], [3.596, 9.927, 19.229], [3.995, 0.739, 15.303], [8.882, 0.825, 21.008], [10.454, 0.417, 12.908], [5.38, 8.798, 20.811], [4.055, 3.024, 15.816], [10.016, 6.366, 12.392], [5.382, 6.075, 21.005], [0.268, 2.184, 18.67], [7.129, 8.846, 22.77], [8.737, 10.471, 13.736], [7.132, 3.597, 22.772], [0.79, 2.4, 12.59], [0.129, 3.597, 22.769], [0.131, 4.965, 21.295], [8.882, 7.55, 22.399], [8.882, 6.077, 21.008], [0.062, 10.038, 19.093], [9.15, 3.392, 18.559], [1.785, 10.056, 16.919], [2.366, 0.492, 13.025], [0.093, 7.503, 18.502], [1.93, 8.633, 11.548], [3.24, 6.356, 9.957], [0.095, 0.862, 16.934], [2.7, 8.237, 14.26], [7.282, 1.012, 13.313], [9.039, 10.082, 16.829], [5.187, 8.756, 18.659], [9.948, 2.801, 11.342], [9.385, 2.557, 16.542], [1.627, 4.569, 15.205], [5.327, 9.502, 16.839], [6.109, 7.523, 11.791], [1.02, 5.701, 11.348]]}, "structure_after_r2SCAN": {"cell_angstrom": [10.5, 10.5, 28.0], "elements": "O O O O O O Si O Si Si Si O O O O O Si Si Si O O O O O O Si Si Si O O O Si O O O O Si O O O O Si O O O O Si Si O O Si Si O O Si O O O O O Si Si Si Si O O O Si O O O Si O O Hf O O Hf Hf Hf O O O Hf O O O O Hf O O O Hf O O Hf O O O O Hf O Hf O O Hf O O O O O O Hf Hf Hf O Hf Hf O O O Hf Hf O Hf O O O Hf O Hf O O O O O O O O Hf Hf O O Hf O O O Li Li Sc O Li O Sc Li O Sc O O Sc", "tags": "0100011001001011101011011001110111101000011011110111000011000001101010102222111211211221221221212221112212222111221111111222111212112121212222111111111111111111", "positions_angstrom": [[2.609, 7.785, 8.213], [6.971, 5.123, 12.947], [5.663, 5.964, 8.43], [4.306, 8.141, 6.265], [8.296, 1.01, 6.101], [8.708, 8.456, 11.713], [9.894, 7.829, 12.694], [8.242, 5.737, 7.425], [5.286, 4.387, 8.364], [2.51, 2.046, 12.715], [10.488, 8.053, 6.379], [6.395, 3.799, 7.354], [4.76, 6.268, 13.53], [2.153, 3.563, 5.645], [5.245, 3.705, 9.808], [1.288, 9.851, 9.366], [3.255, 6.725, 13.163], [8.825, 5.439, 5.938], [1.23, 8.257, 9.01], [3.838, 4.085, 7.702], [2.26, 4.692, 9.742], [9.615, 7.898, 14.303], [0.274, 1.742, 5.935], [8.15, 2.674, 13.59], [9.51, 5.104, 17.323], [6.728, 1.001, 6.432], [0.624, 3.317, 6.179], [5.593, 0.176, 15.87], [7.755, 7.072, 9.656], [1.331, 2.012, 9.425], [6.477, 1.127, 8.06], [5.908, 0.082, 9.209], [2.115, 5.555, 13.407], [5.129, 1.023, 10.253], [6.276, 2.688, 11.868], [6.797, 8.0, 7.449], [1.085, 3.662, 9.297], [1.538, 8.068, 5.861], [9.853, 0.628, 8.129], [2.889, 5.972, 6.19], [6.051, 10.086, 6.008], [6.284, 6.619, 13.164], [10.452, 4.14, 10.355], [4.785, 4.361, 5.285], [3.57, 2.583, 11.597], [3.127, 6.958, 11.588], [5.005, 2.513, 10.868], [0.347, 0.71, 9.439], [9.567, 6.902, 5.641], [1.092, 7.407, 10.312], [0.435, 5.746, 17.806], [7.416, 8.172, 10.8], [9.976, 4.324, 5.609], [4.895, 9.647, 8.329], [7.15, 6.618, 8.242], [6.222, 2.207, 5.448], [3.381, 7.439, 17.851], [6.877, 9.582, 10.098], [7.487, 4.775, 5.176], [0.604, 3.731, 7.733], [3.409, 4.463, 6.168], [5.507, 8.925, 7.011], [6.265, 3.812, 5.734], [6.811, 3.531, 13.165], [3.738, 4.844, 15.464], [0.049, 7.833, 8.03], [2.926, 2.797, 14.089], [2.859, 7.511, 6.629], [10.027, 0.77, 10.844], [9.984, 9.557, 6.03], [0.821, 0.435, 14.792], [9.77, 0.587, 6.522], [9.149, 3.298, 20.589], [2.156, 8.549, 20.596], [7.4, 9.962, 21.075], [3.9, 0.903, 22.604], [7.761, 2.051, 18.122], [2.536, 9.892, 14.718], [2.155, 8.809, 18.45], [5.651, 2.05, 22.177], [0.616, 8.95, 12.532], [5.352, 4.008, 17.139], [3.905, 8.594, 22.555], [8.204, 8.911, 15.116], [7.355, 9.435, 18.959], [2.153, 5.827, 20.787], [7.402, 6.153, 22.599], [2.432, 2.892, 16.597], [7.401, 4.712, 21.073], [2.152, 3.299, 20.592], [0.644, 4.567, 18.96], [5.655, 3.296, 20.59], [3.901, 9.962, 21.078], [1.618, 5.556, 16.726], [9.151, 8.547, 20.593], [7.444, 5.623, 17.154], [0.403, 6.153, 22.601], [5.65, 0.575, 20.789], [7.402, 0.904, 22.599], [5.798, 3.062, 14.343], [2.388, 2.846, 18.592], [5.824, 1.623, 16.638], [9.151, 2.05, 22.174], [3.903, 3.345, 22.549], [5.741, 6.58, 17.665], [2.154, 7.298, 22.179], [2.152, 0.577, 20.788], [0.401, 0.905, 22.602], [3.904, 6.151, 22.6], [4.086, 1.92, 18.694], [6.886, 0.266, 14.886], [3.563, 4.592, 18.931], [0.402, 9.964, 21.077], [3.902, 4.712, 21.073], [7.802, 2.284, 15.611], [8.256, 7.508, 16.957], [5.905, 2.757, 18.558], [3.953, 5.644, 17.302], [7.615, 4.186, 15.854], [7.431, 4.513, 18.882], [6.929, 7.522, 14.332], [5.652, 7.299, 22.175], [2.152, 2.05, 22.177], [0.401, 8.595, 22.552], [9.114, 8.736, 18.356], [3.86, 9.699, 19.007], [4.168, 0.546, 15.159], [9.152, 0.574, 20.787], [10.591, 0.354, 12.819], [5.65, 8.547, 20.59], [4.304, 2.846, 15.637], [10.133, 6.313, 12.33], [5.652, 5.824, 20.784], [0.519, 1.966, 18.473], [7.399, 8.596, 22.549], [8.925, 10.369, 13.676], [7.402, 3.346, 22.551], [0.927, 2.346, 12.546], [0.399, 3.346, 22.548], [0.402, 4.714, 21.074], [9.152, 7.299, 22.178], [9.153, 5.826, 20.787], [0.332, 9.816, 18.88], [9.399, 3.172, 18.323], [2.019, 9.813, 16.703], [2.534, 0.4, 12.844], [0.35, 7.278, 18.316], [2.127, 8.568, 11.497], [3.263, 6.352, 9.769], [0.324, 0.63, 16.792], [2.937, 8.075, 14.059], [7.449, 0.815, 13.055], [9.22, 9.913, 16.681], [5.449, 8.513, 18.444], [9.946, 2.807, 11.427], [9.64, 2.342, 16.343], [1.879, 4.414, 15.013], [5.658, 9.305, 16.626], [6.303, 7.485, 11.769], [1.147, 5.635, 11.303]]}, "run_times": ["melt and quench of 2 cells with the learned potential PET-MAD, 64 runs (160 atoms): 2,253 to 5,041 s each on 4 vCPUs (AMD EPYC, Intel Xeon).", "r²SCAN relaxation, 128 runs (160 atoms): 98 to 742 s each on 16 vCPUs (AMD EPYC, Intel Xeon).", "HSE06 single point, 4 runs (160 atoms): 437 to 565 s each on 16 vCPUs (AMD EPYC)."]}